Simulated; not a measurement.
{"formula": "TaO(PO4)", "space_group": "P4/n", "property": "elastic stiffness", "method": {"name": "r²SCAN, from the stresses under small strains with the atoms relaxed, at 0 K", "program": "dft", "known_error": "In our tests of r²SCAN on semiconductors and insulators without moments, the bulk modulus was typically 6% from the measured one (167 crystals), and the shear modulus 4%, mostly too high (57)."}, "notes": ["The values leave out spin–orbit coupling.", "The remaining notes are on the crystal's structure and ground state.", "In a wide-gap oxide of Ti, V, Nb, Ta, Mo or W, the gap in r²SCAN is typically 0 to 15% below the measured edge of absorption, by our tests."], "caution": "Some of these results are doubtful; see the notes after them.", "values": {"bulk_modulus_GPa": null, "shear_modulus_GPa": null, "young_modulus_GPa": null, "poisson_ratio": null, "elastically_stable": null, "elastic_constants_GPa": null, "density_g_per_cm3": 5.83}, "structure": {"origin_choice": 2, "cell": {"a": 6.447, "c": 3.998}, "sites": [["Ta", "2c", 0.25, 0.25, 0.2677], ["P", "2a", 0.25, 0.75, 0], ["O", "2c", 0.25, 0.25, 0.7206], ["O", "8g", 0.0557, 0.738, 0.7821]], "relaxed_in": "r²SCAN", "starting_structure": "a calculated one from the Materials Project"}, "ground_state": {"method": "r²SCAN", "program": "dft", "energy_above_hull_meV_per_atom": 20, "magnetic_order": "none"}, "notes_on_the_results": {"notes": ["Two cells with opposite strains lie on average 0.05 meV per atom lower than they would if their stress were linear in the strain, so the stresses give no reliable elastic constants. That happens where the structure is a shallow saddle at 0 K, so that a small strain of either sign tips its atoms off their places.", "A linear fit to the stresses all the same gives, in GPa, C₁₁ = 288, C₁₂ = −21.1, C₁₃ = 38.6, C₃₃ = 169, C₄₄ = 53.3, C₆₆ = 66.9, C₁₆ = 0.4 (atoms relaxed under strains of about 1%, x along a and y in the plane of a and b). Hill's mean of those gives a bulk modulus of 94.4 GPa and a shear modulus of 74.8 GPa. These numbers may be far off, and don't count as results.", "The remaining notes are on the crystal's structure and ground state.", "The crystal lies 20 meV per atom above another structure of this formula, one from the Materials Project in space group Pnma."]}, "run_times": {"this_property": ["r²SCAN relaxation in a fixed cell for the elastic constants, 5 runs (14 atoms, 128 k-points): from 6 s (1 step) to 47 s (15 steps) on 16 vCPUs (AMD EPYC), summing to 1.8 min."]}}